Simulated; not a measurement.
{"formula": "MgGeI4", "space_group": "C2/m", "property": "relaxed structure and formation energy", "method": {"name": "r²SCAN+rVV10", "program": "our DFT code", "known_error": "On layered crystals in our tests, it missed measured formation enthalpies by 0.08 eV per atom and volumes by 1.9% on average. Its competing phases and elements may have used any of our builds. Put on one zero, their energies agreed within 0.13 meV per atom in nine of ten, but about one magnetic run in fifty ended in another state."}, "notes": ["A learned potential took the relaxation's first steps, and DFT finished it. No distortion of lower symmetry was looked for, except any that an order of spins or orbitals brings, so the crystal may be unstable against one.", "The values with spin–orbit coupling rest on a further run, with no atom moved. All the others leave it out. In our tests on six compounds, our DFT code and VASP differed by 0.01 eV per atom on average in the coupling's effect on the formation energy.", "The hull is built from a list of measured and predicted phases of these elements, in the same method. Most of those were relaxed by a learned potential and then loosely by DFT, which in a few left the potential's cell as it was.", "A label such as I1 counts that element's sites, in the structure's order.", "The formation energy is relative to hcp Mg, diamond Ge and solid I₂.", "Our list of phases has no other structure of this formula, so none was compared.", "The gap of a halide in r²SCAN+rVV10 is typically 25 to 35% too narrow, by our tests.", "With spin–orbit coupling a gap in r²SCAN+rVV10 is usually too narrow, so it needn't be nearer the real one than the gap without."], "values": {"formation_energy_eV_per_atom": -0.762, "energy_above_hull_meV_per_atom": 3, "cohesive_energy_eV_per_atom": 2.71, "band_gap_eV": 2.52, "gap_is_direct": true, "least_direct_gap_eV": 2.52, "density_g_per_cm3": 4.78, "volume_Å3_per_atom": 35.0, "magnetic_order": "none", "formation_energy_with_spin_orbit_eV_per_atom": -0.746, "band_gap_with_spin_orbit_eV": 2.41, "least_direct_gap_with_spin_orbit_eV": 2.41, "dimensions_of_bonding": 2, "is_polar": false, "nearest_neighbours_Å": {"Mg–I": 2.93, "Ge–I": 2.99}, "neighbours": {"Mg": "6 I at 2.93 Å [MgI₆ octahedron]", "Ge": "6 I at 2.99 Å [GeI₆ octahedron]", "I1": "1 Mg at 2.93 Å and 2 Ge at 2.99 Å", "I2": "2 Mg at 2.93 Å and 1 Ge at 2.99 Å"}, "lowest_mixture_of_other_formulas": [{"formula": "GeI2", "space_group": "R-3m", "share_of_atoms": 0.5, "formation_energy_eV_per_atom": -0.307, "structure_is_from": "the Materials Project"}, {"formula": "MgI2", "space_group": "P-3m1", "share_of_atoms": 0.5, "formation_energy_eV_per_atom": -1.223, "structure_is_from": "the Materials Project"}], "energy_above_that_mixture_meV_per_atom": 3}, "structure": {"cell": {"a": 15.551, "b": 4.188, "c": 7.291, "beta": 117.81}, "sites": [["Mg", "2a", 0, 0, 0], ["Ge", "2d", 0, 0.5, 0.5], ["I", "4i", 0.1247, 0, 0.7985], ["I", "4i", 0.3775, 0, 0.7173]], "relaxed_in": "r²SCAN+rVV10", "before_relaxation": {"source": "a calculated one from the Alexandria database", "space_group": "C2/m", "cell": {"a": 16.753, "b": 4.245, "c": 7.409, "beta": 115.65}, "sites": [["Mg", "2a", 0, 0, 0], ["Ge", "2d", 0, 0.5, 0.5], ["I", "4i", 0.1138, 0, 0.7875], ["I", "4i", 0.3884, 0, 0.7305]]}}, "notes_on_the_results": {"notes": ["Through its 6 I, Mg shares edges with 2 Mg and 4 Ge. Through its 6 I, Ge shares edges with 4 Mg and 2 Ge.", "The strongest bonds, judged by their lengths, form layers, and the shortest contact between those is I–I at 4.18 Å.", "No moments survive from a start with parallel spins.", "The band gap is direct, at the zone-boundary point k = (0, 0, 0.5). Here k is in the reciprocal axes of the conventional cell."]}, "run_times": {"relaxation_and_ground_state": ["The learned potential PET-MAD, first guess at the structure, which DFT may not use (6 atoms): 13 s on 4 vCPUs (AMD EPYC).", "Our DFT code, r²SCAN+rVV10 single point, 2 runs (6 atoms): 6 s (36 k-points) and 8 s (48 k-points, spin-polarised) on 4 vCPUs.", "Our DFT code, r²SCAN+rVV10 relaxation (6 atoms, 48 k-points, 6 steps): 14 s on 4 vCPUs (Intel Xeon).", "Our DFT code, r²SCAN+rVV10 relaxation (6 atoms, 200 k-points, 3 steps): 11 s on 16 vCPUs (Intel Xeon).", "Our DFT code, r²SCAN+rVV10 single point with band energies, 3 runs (6 atoms, 48 k-points): from 12 s (bands at 15 k-points) to 21 s (bands at 92 k-points) on 4 vCPUs (Intel Xeon), summing to 47 s.", "Our DFT code, r²SCAN+rVV10+SOC single point with band energies, 2 runs (6 atoms, 36 k-points): 7 s (bands at 12 k-points) and 9 s (with a search for the band edges over many further k-points) on 16 vCPUs (Intel Xeon).", "Together these used 13 vCPU-minutes."]}}